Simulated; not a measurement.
{"stack_from_the_bottom_up": "Mo(110) | 11 atomic planes of N-terminated TiN(111) | Mo(110)", "subject": "The electrical resistance and the adhesion of a thin crystalline layer between two conductors, as at the floor of a via in a chip's wiring.", "series": ["Conductors on both sides of 11 atomic planes of N-terminated TiN(111) (what changes is the conductor, and with it the match of the lattices)", "Films of N-terminated TiN(111) between two crystals of Mo(110) (what changes is the film's thickness)"], "method": {"structure": "Plane-wave PAW r²SCAN in our DFT code, at 0 K, with a smooth cutoff centred on 510 eV and no spin–orbit coupling. The slab has 197 atoms and 70 Å², with vacuum beyond it and a dipole correction. Its crystals share one plane lattice, at which each bulk was relaxed along the normal. Each lead's outer planes keep that bulk's spacing, and the upper ones move as one block. The rest was relaxed with 12 k-points in the plane and 0.2 eV of Gaussian smearing, without spin.", "search": "The learned potentials PET-MAD-XS and PET-MAD proposed forms, in 585 relaxations and short anneals. Those varied each crystal's translation and twin, and the number of each lead's atoms at its face (by whole formula units), which come from or go to its bulk. 2 of 2 independent searches ended within 0.01 J/m² of PET-MAD's lowest. r²SCAN relaxed 1 form, and the lowest that kept both leads' crystals whole is given. The faces, their terminations and orientation, and the repeat were chosen, and not searched. The interfaces were kept sharp, so mixing and reaction weren't tried.", "resistance": "Landauer transmission at zero bias between two semi-infinite perfect crystals, from plane-wave PAW DFT in our DFT code, in r²SCAN, PBEsol and LAK (the meta-GGA of Lebeda, Aschebrock and Kümmel), all on one structure. The junction's potential comes from a slab of 297 atoms, with about 15 Å or more of each crystal, k-points that span 38 Å or more, a Gaussian smearing of 0.1 eV and no search for lower electronic states. Each crystal's potential comes from a bulk run of its own. The plane waves fade out smoothly around 510 eV in r²SCAN, 480 eV in PBEsol and 570 eV in LAK. The conductance per area, G, is averaged over the electrons' energies at 300 K, with the atoms at rest, and is summed over 74 inequivalent k-points in r²SCAN, on a fixed mesh of 18×8. With G₁ and G₂ the perfect crystals' ballistic conductances, the specific resistance is 1/G − (1/G₁ + 1/G₂)/2, a formula that takes the arriving electrons' directions to be randomised. 1 fΩ m² is 10⁻¹⁵ Ω m².", "adhesion": "The work of adhesion parts two materials. A bare lead is left with a perfect, pure face, for which any atoms come from or go to its bulk, and a film stays on its other side. The stack has the same layers from both ends, so only its upper side was parted. Each half keeps the stack's plane lattice, and was shaken and relaxed by r²SCAN, with no search for reconstructions. The energies are single points with 26 k-points and 0.15 eV of smearing, extrapolated to none, each with a search for lower electronic states, which tries other magnetic orders in r²SCAN only. PBEsol and RPBE use r²SCAN's structures, scaled evenly to their own mean volume of the two leads."}, "checks_and_errors": {"resistance": "This method missed its lab check. On sharp joins of 27 pairs of elemental metals, the main method differed from the resistances measured in cold, mostly sputtered multilayers by a factor of 1.8 on average, with 16 too high, and several off by over threefold. A magnet counted by a quarter of the sum of its two spins' resistances. Without the 4 pairs that mix most in those samples the mean factor was 1.6. Where two pairs' measurements differ by over 75%, it ordered them rightly 83% of the time. Through a layer of h-BN it was many orders of magnitude under the one measurement, whose transferred sheet may not have been in clean contact. We found no usable measurement for a conducting liner, a residue or a compound's join. As a second code, SIESTA with TBtrans repeated 88 of our smaller junctions in PBEsol, on the same structures and by the same formula. Of those, 53 had a liner or residue, and 81 were drawn at random. It gave no result on 2 more. It hadn't finished 2 more. Our DFT code's whole resistance differed from SIESTA's by a median 1.9%, and by at most 17%.", "adhesion": "Works of adhesion missed our lab check, on 12 similar pairs, nearly all with Cu. Clean cells at 0 K differed from the measurements, most of which were made hot, by 99% of their size on average (10 too high).", "our_tests_of_these_stacks": "In 12 stacks, longer leads with refined k-points moved the resistance by under 4%, but by 9% through graphene. In eight, denser k-points moved the work by under 1%. Relaxing 4 Å more of each lead moved the work by up to 3%, and the resistance by up to 4% in six joins and by 5, 9 and 21% through three crystalline films. In 11 such stacks drawn at random, a search of twice the effort from another seed found a form over 0.01 J/m² lower once, by 0.08 J/m². The match matters more: Mo(001) | TiN(001) | Mo(001) had about three times the resistance and twice the adhesion with Mo[100] along TiN[110], atom for atom, as with their cube axes aligned, at 8:9 cells.", "limits": "The film has no vacancies or grain boundaries, and its atoms are at rest, so it lacks a real film's own resistivity, and its resistance needn't rise with its thickness. A real liner is often amorphous, off its formula or oxidised. A small repeat has no widely spaced misfit dislocations, and fixes the crystals' orientation and strain."}, "layers_in_r²SCAN": {"lower Mo": {"crystal": "bcc", "surface_cells": 10, "principal_strains_in_the_plane_percent": [0.2, -0.4], "strain_along_the_normal_percent": 0.1}, "TiN": {"crystal": "rock salt", "surface_cells": 9, "principal_strains_in_the_plane_percent": [0.9, -0.5], "height_from_its_lowest_atom_to_its_highest_A": 12.26, "mean_and_largest_distance_of_an_atom_from_its_crystal's_site_A": [0.03, 0.1], "least_angle_between_its_closest_rows_of_metal_atoms_and_those_of_the_crystal_below_deg": 0}, "upper Mo": {"crystal": "bcc", "surface_cells": 10, "principal_strains_in_the_plane_percent": [0.2, -0.4], "strain_along_the_normal_percent": 0.1, "least_angle_between_its_closest_rows_of_metal_atoms_and_those_of_the_crystal_below_deg": 0}, "atoms_added_to_the_lower_and_the_upper_lead's_perfect_face": [-1, -1]}, "resistance": {"by_method": {"r²SCAN": {"specific_resistance_fOhm_m2": 2.21, "conductance_per_fOhm_m2": 0.3244, "perfect_crystal's_ballistic_conductance_per_fOhm_m2": 1.14, "percent_of_channels_reflected": 71.6, "change_in_the_resistance_on_every_other_k_point_percent": -0.6}, "PBEsol": {"specific_resistance_fOhm_m2": 2.1, "conductance_per_fOhm_m2": 0.3399, "perfect_crystal's_ballistic_conductance_per_fOhm_m2": 1.19, "percent_of_channels_reflected": 71.5, "change_in_the_resistance_on_every_other_k_point_percent": -0.4}, "LAK": {"specific_resistance_fOhm_m2": 2.29, "conductance_per_fOhm_m2": 0.3132, "perfect_crystal's_ballistic_conductance_per_fOhm_m2": 1.11, "percent_of_channels_reflected": 71.7, "change_in_the_resistance_on_every_other_k_point_percent": -0.2}}, "range_across_methods_as_percent_of_their_mean": 8.4, "what_it_adds_to_a_via_of_10_by_10_nm_in_r²SCAN_ohm": 22.1}, "adhesion": {"TiN | upper Mo": {"work_of_adhesion_J_m2": {"r²SCAN": 4.58, "PBEsol": 5.56, "RPBE": 3.84}, "work_functions_of_the_parted_faces_in_r²SCAN_eV": {"lower half": 6.83, "upper half": 4.54}}}, "with_copper_for_comparison": {"Cu(111) | 11 atomic planes of N-terminated TiN(111) | Cu(111)": {"specific_resistance_fOhm_m2": {"r²SCAN": 2.75, "PBEsol": 2.39, "LAK": 2.96}, "work_of_adhesion_J_m2": {"r²SCAN": 1.85, "PBEsol": 2.18, "RPBE": 0.94}}}, "bonds_and_charges_in_r²SCAN": {"lower Mo | TiN": {"spacing_of_the_two_first_layers_A": 1.24, "their_ranges_of_heights_A": [0.05, 0.06], "pairs_of_the_two_materials": {"Mo-N": {"shortest_A": 2.07, "within_2.59_A": {"per_nm2": 38.5, "mean_A": 2.13}}, "Mo-Ti": {"shortest_A": 2.91, "within_3.48_A": {"per_nm2": 38.5, "mean_A": 3.02}}}, "atoms_at_the_interface": {"lower Mo": {"Mo": {"atoms": 9, "mean_bader_charge_e": 0.75}}, "TiN": {"N": {"atoms": 9, "mean_bader_charge_e": -1.67}}}}, "TiN | upper Mo": {"spacing_of_the_two_first_layers_A": 1.24, "their_ranges_of_heights_A": [0.06, 0.05], "pairs_of_the_two_materials": {"N-Mo": {"shortest_A": 2.07, "within_2.59_A": {"per_nm2": 38.5, "mean_A": 2.13}}, "Ti-Mo": {"shortest_A": 2.91, "within_3.48_A": {"per_nm2": 38.5, "mean_A": 3.02}}}, "atoms_at_the_interface": {"TiN": {"N": {"atoms": 9, "mean_bader_charge_e": -1.67}}, "upper Mo": {"Mo": {"atoms": 9, "mean_bader_charge_e": 0.75}}}}, "the leads' deeper relaxed planes": {"lower Mo": {"Mo": {"atoms": 20, "mean_bader_charge_e": 0.01}}, "upper Mo": {"Mo": {"atoms": 20, "mean_bader_charge_e": 0.01}}}, "net_bader_charge_e_per_nm2": {"lower Mo": 9.8, "TiN": -19.6, "upper Mo": 9.8}}, "structure": {"about": "The relaxed slab. Its first 20 atoms and its next 20 are perfect crystal, which the lower and the upper lead continue.", "cell_A": [[5.2111, 0.0, 0.0], [-2.4472, 13.4455, 0.0], [0.0, 0.0, 46.0]], "atoms_A": [["Mo", -1.958, 10.756, 8.73], ["Mo", 0.403, 12.101, 8.73], ["Mo", 0.0, 0.0, 8.73], ["Mo", 2.361, 1.345, 8.73], ["Mo", -0.489, 2.689, 8.73], ["Mo", 1.871, 4.034, 8.73], ["Mo", -0.979, 5.378, 8.73], ["Mo", 1.382, 6.723, 8.73], ["Mo", -1.468, 8.067, 8.73], ["Mo", 0.892, 9.412, 8.73], ["Mo", -0.533, 10.084, 6.5], ["Mo", 1.828, 11.429, 6.5], ["Mo", -1.022, 12.773, 6.5], ["Mo", 3.786, 0.672, 6.5], ["Mo", 0.936, 2.017, 6.5], ["Mo", 3.297, 3.361, 6.5], ["Mo", 0.446, 4.706, 6.5], ["Mo", 2.807, 6.05, 6.5], ["Mo", -0.043, 7.395, 6.5], ["Mo", 2.318, 8.74, 6.5], ["Mo", 3.48, 8.09, 36.927], ["Mo", 0.63, 9.435, 36.927], ["Mo", 2.99, 10.779, 36.927], ["Mo", 0.14, 12.124, 36.927], ["Mo", 4.948, 0.023, 36.927], ["Mo", 2.098, 1.368, 36.927], ["Mo", 4.459, 2.712, 36.927], ["Mo", 1.608, 4.057, 36.927], ["Mo", 3.969, 5.401, 36.927], ["Mo", 1.119, 6.746, 36.927], ["Mo", 2.055, 8.763, 39.157], ["Mo", -0.796, 10.107, 39.157], ["Mo", 1.565, 11.452, 39.157], ["Mo", -1.285, 12.796, 39.157], ["Mo", 3.523, 0.695, 39.157], ["Mo", 0.673, 2.04, 39.157], ["Mo", 3.034, 3.384, 39.157], ["Mo", 0.183, 4.729, 39.157], ["Mo", 2.544, 6.074, 39.157], ["Mo", -0.306, 7.418, 39.157], ["Mo", 3.008, 0.388, 15.515], ["Mo", 0.506, 1.876, 15.473], ["Mo", 3.092, 3.355, 15.463], ["Mo", 0.424, 4.828, 15.472], ["Mo", 2.965, 6.296, 15.476], ["Mo", 0.32, 7.772, 15.48], ["Mo", 2.933, 9.26, 15.498], ["Mo", 0.371, 10.771, 15.513], ["Mo", -2.159, 12.298, 15.506], ["Mo", 0.424, 12.106, 13.17], ["Mo", 5.158, 0.017, 13.14], ["Mo", 2.275, 1.358, 13.163], ["Mo", 4.634, 2.701, 13.192], ["Mo", 1.813, 4.047, 13.212], ["Mo", -0.987, 5.396, 13.215], ["Mo", 1.425, 6.735, 13.199], ["Mo", -1.387, 8.064, 13.176], ["Mo", 0.995, 9.405, 13.17], ["Mo", -1.87, 10.751, 13.176], ["Mo", 1.842, 11.428, 10.946], ["Mo", -1.013, 12.781, 10.944], ["Mo", 3.776, 0.691, 10.943], ["Mo", 0.912, 2.037, 10.944], ["Mo", 3.272, 3.371, 10.955], ["Mo", 0.432, 4.706, 10.962], ["Mo", 2.805, 6.042, 10.961], ["Mo", -0.032, 7.384, 10.957], ["Mo", 2.334, 8.729, 10.955], ["Mo", -0.518, 10.078, 10.954], ["N", -1.37, 7.761, 16.753], ["N", 1.247, 9.229, 16.748], ["N", -1.322, 10.715, 16.735], ["N", 1.349, 12.209, 16.716], ["N", 1.262, 0.278, 16.698], ["N", 3.931, 1.817, 16.7], ["N", 1.318, 3.327, 16.724], ["N", 3.892, 4.815, 16.741], ["N", 1.251, 6.295, 16.75], ["Ti", -0.455, 6.281, 17.985], ["Ti", 2.152, 7.763, 17.983], ["Ti", -0.439, 9.244, 17.968], ["Ti", 2.199, 10.729, 17.958], ["Ti", -0.367, 12.226, 17.941], ["Ti", 4.722, 0.282, 17.924], ["Ti", 2.138, 1.786, 17.929], ["Ti", -0.455, 3.287, 17.948], ["Ti", 2.153, 4.79, 17.97], ["N", 0.42, 7.763, 19.17], ["N", 3.043, 9.254, 19.163], ["N", 0.461, 10.747, 19.15], ["N", -2.114, 12.239, 19.137], ["N", 2.971, 0.288, 19.127], ["N", 0.387, 1.784, 19.129], ["N", 3.005, 3.281, 19.14], ["N", 0.404, 4.777, 19.154], ["N", 3.015, 6.27, 19.166], ["Ti", 1.281, 6.261, 20.402], ["Ti", -1.316, 7.756, 20.401], ["Ti", 1.307, 9.253, 20.4], ["Ti", -1.273, 10.75, 20.396], ["Ti", 1.359, 12.249, 20.39], ["Ti", 1.226, 0.299, 20.383], ["Ti", 3.851, 1.79, 20.383], ["Ti", 1.261, 3.283, 20.388], ["Ti", 3.879, 4.774, 20.396], ["N", 2.164, 7.76, 21.627], ["N", -0.424, 9.252, 21.622], ["N", 2.204, 10.744, 21.612], ["N", -0.376, 12.239, 21.602], ["N", 4.702, 0.288, 21.597], ["N", 2.117, 1.783, 21.597], ["N", -0.473, 3.277, 21.604], ["N", 2.142, 4.773, 21.615], ["N", -0.454, 6.267, 21.624], ["Ti", 3.021, 6.266, 22.843], ["Ti", 0.432, 7.762, 22.843], ["Ti", 3.058, 9.254, 22.839], ["Ti", 0.474, 10.744, 22.828], ["Ti", -2.11, 12.234, 22.816], ["Ti", 2.964, 0.28, 22.811], ["Ti", 0.376, 1.775, 22.809], ["Ti", 2.996, 3.272, 22.816], ["Ti", 0.403, 4.769, 22.832], ["N", -1.307, 7.753, 24.056], ["N", 1.323, 9.248, 24.052], ["N", -1.257, 10.743, 24.044], ["N", 1.372, 12.236, 24.033], ["N", 1.233, 0.282, 24.026], ["N", 3.852, 1.775, 24.027], ["N", 1.257, 3.269, 24.034], ["N", 3.872, 4.764, 24.045], ["N", 1.28, 6.259, 24.054], ["Ti", -0.454, 6.252, 25.268], ["Ti", 2.169, 7.744, 25.27], ["Ti", -0.412, 9.237, 25.265], ["Ti", 2.22, 10.736, 25.258], ["Ti", -0.359, 12.234, 25.253], ["Ti", 4.714, 0.285, 25.252], ["Ti", 2.118, 1.781, 25.25], ["Ti", -0.479, 3.27, 25.255], ["Ti", 2.137, 4.759, 25.262], ["N", 0.423, 7.753, 26.526], ["N", 3.058, 9.248, 26.519], ["N", 0.485, 10.741, 26.507], ["N", -2.095, 12.234, 26.493], ["N", 2.977, 0.279, 26.483], ["N", 0.384, 1.771, 26.484], ["N", 2.996, 3.265, 26.494], ["N", 0.395, 4.76, 26.508], ["N", 3.011, 6.257, 26.52], ["Ti", 1.259, 6.253, 27.717], ["Ti", -1.327, 7.757, 27.729], ["Ti", 1.309, 9.259, 27.718], ["Ti", -1.257, 10.759, 27.698], ["Ti", 1.386, 12.247, 27.689], ["Ti", 1.248, 0.283, 27.672], ["Ti", 3.857, 1.764, 27.667], ["Ti", 1.25, 3.251, 27.676], ["Ti", 3.856, 4.752, 27.698], ["N", 2.116, 7.748, 28.955], ["N", -0.416, 9.277, 28.943], ["N", 2.259, 10.773, 28.923], ["N", -0.3, 12.263, 28.907], ["N", 4.772, 0.29, 28.9], ["N", 2.158, 1.754, 28.901], ["N", -0.478, 3.229, 28.908], ["N", 2.093, 4.715, 28.921], ["N", -0.533, 6.216, 28.946], ["Mo", 2.89, 6.169, 30.188], ["Mo", 0.356, 7.653, 30.146], ["Mo", 3.082, 9.171, 30.142], ["Mo", 0.565, 10.71, 30.142], ["Mo", -1.989, 12.223, 30.148], ["Mo", 3.085, 0.274, 30.169], ["Mo", 0.454, 1.752, 30.176], ["Mo", 2.999, 3.223, 30.178], ["Mo", 0.328, 4.692, 30.186], ["Mo", 1.208, 6.731, 32.481], ["Mo", 3.546, 8.07, 32.512], ["Mo", 0.634, 9.423, 32.495], ["Mo", 2.917, 10.78, 32.474], ["Mo", 0.035, 12.129, 32.483], ["Mo", 4.856, 0.027, 32.481], ["Mo", 2.04, 1.358, 32.463], ["Mo", 4.448, 2.693, 32.442], ["Mo", 1.651, 4.04, 32.439], ["Mo", 4.049, 5.386, 32.454], ["Mo", -0.291, 7.396, 34.714], ["Mo", 2.05, 8.75, 34.711], ["Mo", -0.81, 10.104, 34.711], ["Mo", 1.55, 11.456, 34.704], ["Mo", -1.302, 12.805, 34.7], ["Mo", 3.509, 0.706, 34.699], ["Mo", 0.669, 2.048, 34.696], ["Mo", 3.043, 3.386, 34.693], ["Mo", 0.204, 4.721, 34.697], ["Mo", 2.569, 6.055, 34.708]]}, "run_times": ["r²SCAN relaxation of a bulk crystal, in our DFT code, 2 runs (1 to 2 atoms): 5 s each on 8 vCPUs (AMD EPYC).", "r²SCAN relaxation of the bulk crystals on their common plane lattice, in our DFT code (2 atoms): 82 s on 8 vCPUs (AMD EPYC).", "search for the stack's forms with the learned potentials PET-MAD-XS and PET-MAD, 2 runs (197 atoms): 1,563 to 1,642 s each on 16 vCPUs (AMD EPYC).", "r²SCAN relaxation of the stack, in our DFT code (197 atoms): 60 s on one H200.", "r²SCAN single point of a strained bulk crystal, in our DFT code (1 atoms): 53 s on 8 vCPUs (AMD EPYC).", "r²SCAN single point, in our DFT code, 3 runs (50 to 197 atoms): 36 to 103 s each on one H200.", "r²SCAN relaxation of one of the parted halves, in our DFT code, 2 runs (50 to 148 atoms): 12 to 28 s each on one H200.", "PBEsol relaxation of a bulk crystal, in our DFT code (1 atoms): 5 s on 8 vCPUs (AMD EPYC).", "PBEsol single point, in our DFT code, 3 runs (50 to 197 atoms): 21 to 58 s each on one H200.", "RPBE relaxation of a bulk crystal, in our DFT code (1 atoms): 5 s on 8 vCPUs (AMD EPYC).", "RPBE single point, in our DFT code, 3 runs (50 to 197 atoms): 24 to 58 s each on one H200.", "PBEsol single point of a strained bulk crystal, in our DFT code (1 atoms): 25 s on 16 vCPUs (AMD EPYC).", "RPBE single point of a strained bulk crystal, in our DFT code (1 atoms): 23 s on 16 vCPUs (AMD EPYC).", "r²SCAN transmission in our DFT code (297 atoms): 140 s on one H200.", "PBEsol transmission in our DFT code (297 atoms): 133 s on one H200.", "LAK transmission in our DFT code (297 atoms): 156 s on one H200."]}